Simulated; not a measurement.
{"formula": "Zr4PtSi", "space_group": "P4/mcc", "property": "plasma frequency and Fermi velocity", "method": {"name": "r²SCAN", "program": "The DFT code and BoltzTraP2 26.3.1", "known_error": "In our tests on 28 metals, its plasma frequencies missed the measured ones by 13% in the median and were mostly too high, most of all in the magnets Fe and FeSn, at 1.7 and 2.6 times the measured."}, "notes": ["BoltzTraP2 interpolated the bands from 2040 irreducible k-points. The sums over the Fermi surface are at 300 K, without spin–orbit coupling. The plasma frequency is Drude's, unscreened. All electrons are taken to have one mean free path λ, which isn't calculated. Correlations that make electrons heavier are left out.", "These are the figures of the magnetic order that is given, and can change much with that order."], "caution": "The crystal's structure or ground state is in some doubt; see the notes after the results.", "values": {"plasma_frequency_eV": 2.24, "rms_fermi_velocity_1e5_m_per_s": 2.52, "resistivity_times_mean_free_path_1e-16_ohm_m2": 27.8, "lowest_plasma_frequency_eV": 1.83, "highest_plasma_frequency_eV": 2.9, "resistivity_times_mean_free_path_along_best_axis_1e-16_ohm_m2": 18.7, "resistivity_times_mean_free_path_along_worst_axis_1e-16_ohm_m2": 36.7}, "structure": {"cell": {"a": 6.646, "c": 5.415}, "sites": [["Zr", "8m", 0.1617, 0.3435, 0], ["Pt", "2a", 0, 0, 0.25], ["Si", "2c", 0.5, 0.5, 0.25]], "relaxed_in": "r²SCAN", "starting_structure": "a calculated one from the Alexandria database"}, "ground_state": {"method": "r²SCAN", "program": "dft", "energy_above_hull_meV_per_atom": 31, "magnetic_order": "antiferromagnetic"}, "notes_on_the_results": {"notes": ["The plasma frequency is 1.83 eV in the ab plane and 2.90 along c, with a root mean square of 2.24. On their own k-mesh, these sums have 0.60 states per eV and atom at the Fermi level.", "The resistivity times λ is 36.7 × 10⁻¹⁶ Ω m² in the ab plane and 18.7 along c, with a harmonic mean of 27.8.", "The remaining notes are on the crystal's structure and ground state.", "Each spin is spread over several atoms or lies between them. The spin density's absolute value adds up to 0.85 μB per formula unit, and the moments within atomic spheres, without their signs, to 0.39. The state that counts as parallel spins has a net moment of 0.27 μB per formula unit. DFT often gives a metal weak moments that the real one lacks, so this one's may not be real.", "A further run with spin–orbit coupling ended with markedly other moments than the ground state's, which may or may not be the coupling's doing."]}, "run_times": {"this_property": ["r²SCAN single point with band energies, 2 runs (24 atoms, 180 k-points, spin-polarised): 2.0 min (bands at 27 k-points) and 2.8 min (bands at 58 k-points) on 4 vCPUs (Intel Xeon).", "r²SCAN single point with band energies, 15 runs (24 atoms, 180 k-points, spin-polarised): from 1.9 min (bands at 340 k-points) to 9.6 min (bands at 320 k-points) on 16 vCPUs (Intel Xeon), summing to 56 min.", "BoltzTraP2, band interpolation and Boltzmann transport, 6 runs (24 atoms, 28 bands): from 5 s (27 irreducible k-points) to 38 s (2,040 irreducible k-points) on 4 vCPUs (AMD EPYC), summing to 83 s.", "Together these used 15 vCPU-hours."]}}